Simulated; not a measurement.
{"formula": "MgFe4(PO4)4", "space_group": "Pm", "property": "effective masses", "method": {"name": "r²SCAN+U without spin–orbit coupling or phonons, as the bare bands' conductivity masses, averaged over each edge's carriers at 300 K", "program": "The DFT code and BoltzTraP2 26.3.1"}, "notes": ["A carrier's mass is the harmonic mean over directions.", "The distance to the next band is the least at one k-point, among the states within 0.1 eV of the edge.", "A density-of-states mass is that of one band with both spins which would hold as many carriers.", "The moments are held in their order, which a real crystal may have lost at 300 K. Another order, even of nearly the same energy, can halve or double a heavy mass.", "Values are capped at 50 mₑ. A heavier mass is only rough, and the interpolation's noise can make it far too light.", "These masses can depend strongly on the U, and with the same U two codes differed by a quarter in one of our tests. Real carriers in such a crystal may hop as small polarons, which are left out.", "Coordinates of k are in the reciprocal axes of the conventional cell.", "The remaining notes are on the crystal's structure and ground state.", "In our tests on oxides, the gap in r²SCAN with a U missed measured ones by 0.5 eV on average, and was about as often too wide as too narrow.", "r²SCAN+U can choose the wrong magnetic order, or give one to a crystal that really has none."], "caution": "Some of these results are doubtful; see the notes after them.", "structure": {"cell": {"a": 4.966, "b": 5.84, "c": 9.921, "beta": 91.69}, "sites": [["Mg", "1a", 0, 0, -0.0009], ["Fe", "1a", 0.0001, 0, 0.6492], ["Fe", "1a", 0.5907, 0, 0.1808], ["Fe", "1b", 0.1364, 0.5, 0.2164], ["Fe", "1b", 0.5219, 0.5, 0.6974], ["P", "1a", 0.1622, 0, 0.3467], ["P", "1a", 0.4713, 0, 0.8352], ["P", "1b", 0.6942, 0.5, 0.0231], ["P", "1b", 0.9515, 0.5, 0.5251], ["O", "1a", 0.2471, 0, 0.492], ["O", "1a", 0.3911, 0, 0.9867], ["O", "1a", 0.7796, 0, 0.8332], ["O", "1a", 0.8613, 0, 0.3213], ["O", "1b", 0.2529, 0.5, 0.5552], ["O", "1b", 0.4054, 0.5, 0.0671], ["O", "1b", 0.7275, 0.5, 0.8726], ["O", "1b", 0.9043, 0.5, 0.372], ["O", "2c", 0.295, 0.2049, 0.2675], ["O", "2c", 0.3405, 0.2088, 0.7655], ["O", "2c", 0.8051, 0.2981, 0.5959], ["O", "2c", 0.8554, 0.2909, 0.0879]], "relaxed_in": "r²SCAN+U (U = 2.5 eV on Fe)", "starting_structure": "a calculated one from the Materials Project"}, "values": {"electron_mass_mₑ": 41, "electron_masses_by_direction_mₑ": {"along b": 25, "along a": 30, "along c": "over 50"}, "electron_density_of_states_mass_mₑ": 13, "effective_density_of_conduction_states_at_300_K_per_cm3": 1.2e+21, "conduction_bottom_at": "Γ", "distance_to_the_next_conduction_band_of_its_spin_eV": 0.06, "distance_to_the_conduction_bottom_of_the_other_spin_eV": 2.25, "hole_mass_mₑ": "over 50", "hole_masses_by_direction_mₑ": {"along b": "over 50", "normal to the bc plane": "over 50", "along c": "over 50"}, "hole_density_of_states_mass_mₑ": 17, "effective_density_of_valence_states_at_300_K_per_cm3": 1.8e+21, "valence_top_at": "zone-boundary point k = (0.5, 0.5, 0)", "distance_to_the_next_valence_band_of_its_spin_eV": 0.78, "distance_to_the_valence_top_of_the_other_spin_eV": 1.07}, "ground_state": {"method": "r²SCAN+U", "program": "dft", "energy_above_hull_meV_per_atom": 59, "magnetic_order": "ferrimagnetic"}, "notes_on_the_results": {"notes": ["Electrons, whose edge lies at Γ: 25.0 mₑ along b, 30.4 along a and 1100 along c, with a harmonic mean of 40.6. Their density-of-states mass, that of one band with both spins which would hold as many carriers as all their valleys do, is 12.9 mₑ. At the edge's own wavevector, the next band of its spin lies 0.06 eV higher. Among the states within 0.1 eV of the edge, that vertical distance is no smaller. The other spin's edge lies about 2.25 eV higher.", "Holes, whose edge lies at the zone-boundary point k = (0.5, 0.5, 0): 110 mₑ along b, 510 normal to the bc plane and 5700 along c, with a harmonic mean of 270. Their density-of-states mass, that of one band with both spins which would hold as many carriers as all their valleys do, is 17.0 mₑ. At the edge's own wavevector, the next band of its spin lies 0.78 eV lower. Among the states within 0.1 eV of the edge, that vertical distance is no smaller. The other spin's edge lies about 1.07 eV lower.", "The gap of these bands, 0.64 eV, is well under HSE06's, 1.18, but HSE06 can overstate the gaps of such compounds, so either may be the nearer."], "on_the_method": {"known_error": "We have no test on magnets or on bands as narrow as its electrons' and holes', whose masses depend strongly on the functional and the U, and whose real carriers often hop as small polarons."}}, "run_times": {"this_property": ["r²SCAN+U single point with band energies, 4 runs (25 atoms, 128 k-points, spin-polarised): from 73 s (bands at 57 k-points) to 3.9 min (bands at 320 k-points) on 16 vCPUs (Intel Xeon), summing to 9.5 min.", "BoltzTraP2, band interpolation and Boltzmann transport (25 atoms, 6 bands, 148 irreducible k-points): 3 s on 4 vCPUs (AMD EPYC).", "Together these used 2.5 vCPU-hours."]}}